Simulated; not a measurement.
{"property": "adsorption energy", "adsorbate": "aniline", "adsorbate_name": "aniline", "adsorbate_formula": "C6H7N", "surface": "α-cristobalite SiO₂(101) with 4.9 single silanols per nm²", "series": ["Adsorption of ammonia and the primary amines, RNH2, on α-cristobalite SiO₂(101) with 4.9 single silanols per nm², changing the group R", "Adsorption of substituted benzenes on α-cristobalite SiO₂(101) with 4.9 single silanols per nm², changing the substituent", "Adsorption of aniline on hydroxylated crystalline oxides, changing the oxide", "Adsorption of aniline on hydroxylated SiO₂, changing its form and face", "Adsorption of aniline on the metals, nitrides and oxides that meet in selective deposition, changing the surface", "Adsorption of aniline on α-cristobalite SiO₂(101), changing how the surface is ended"], "definition": "The energy of the slab with one adsorbate, less those of the relaxed clean slab and the free adsorbate, so that a negative one means binding. It has no zero-point, thermal or spin–orbit term.", "method": "Plane-wave PAW DFT, with a dipole correction and Gaussian smearing of 0.01 eV, extrapolated to none. r²SCAN+rVV10 relaxed the slabs at a cutoff of 570 eV with the Γ point. rev-vdW-DF2, RPBE-D3, HSE06-D3 and ωB97M-V are self-consistent single points on those structures, at 510 eV (570 for ωB97M-V). D3 is the dftd3 library's, with zero damping for RPBE and Becke–Johnson damping for HSE06. The free adsorbate is in a box, at Γ, relaxed from a conformer that the learned potential OrbMol chose. The DFT code's cutoffs are the middle of a smooth edge, and its single points have its search for lower electronic states. The slab's runs have no spin, and that with the adsorbate was tested for a magnetic state.", "slab": "The slab was cut from the bulk crystal, with two sheets of tetrahedra. Its lowest layers are held at the bulk's places, and their cut bonds are capped with H. Its top was annealed with the learned potential PET-MAD-S 1.6, and r²SCAN+rVV10 then chose among several forms. Its cell has 64 O, 32 Si and 16 H, and one adsorbate on one side, which is 0.61 per nm².", "search": "The learned potential PET-MAD with D3 and another learned potential proposed poses from 240 starts and 52 further moves. DFT took a few steps in 10 trials, and went on to relax 4. The search was for the whole molecule, and didn't look for its reactions, whose products may lie much lower. Starts were put in contact, so a barrier may lie between the gas and a structure here.", "known_errors": "Against 14 measured energies of small molecules on hydroxylated silica, r²SCAN+rVV10 failed our check. It missed them by 0.51 eV on average (95% of their mean), mostly binding too strongly, and changes between like cases by 0.30 eV (326%). The other methods' errors in the energies were 83% in rev-vdW-DF2, 78% in RPBE-D3, 101% in HSE06-D3 and 93% in ωB97M-V. All but one of those cases set a powder against the best site of a small patch of glass, which has deep hollows and strained Si. They leave out additions across a Si–O bond, by a rule made after the first results. On quartz, the one crystal, r²SCAN+rVV10's error was 5%. In 76 adsorptions of molecules on silicon and, less often, its oxide and nitride, mostly weak ones, the mean differences from our values corrected to CCSD(T) were 8% (0.05 eV) for r²SCAN+rVV10, 10% for rev-vdW-DF2, 12% for ωB97M-V, 15% for RPBE-D3 and 17% for HSE06-D3. In 70 random cases, two searches that were at least as thorough as this one differed by over 0.05 eV in five (by up to 1.2 eV, or about 50%), and in a sixth only one of them found a minimum with the molecule whole. So a lower structure is missed in a few per cent or more. In 25 cases, 1.3 to 2 times the area moved the energy by 0.02 eV on average (1%), and 0.19 at most. In 27 cases on nine crystalline faces, a slab half as thick again moved it by 0.01 eV on average (1%) and 0.08 at most, but on rutile TiO₂(110) the thickness moved it by up to 0.3 eV (12%).", "adsorption_energy_eV": {"r²SCAN+rVV10": -0.85, "rev-vdW-DF2": -0.77, "RPBE-D3": -0.78, "HSE06-D3": -0.91, "ωB97M-V": -0.86}, "agreement": "The 5 functionals agree on the sign. They span 0.14 eV, or 16% of r²SCAN+rVV10's value.", "log10_of_the_desorption_rate_per_s": {"about": "Only an estimate, which takes the binding energy for the barrier. Its prefactor of 1e16 per second is assumed, and could be off by two or three powers of ten. Each 0.1 eV of error in the energy is about another, and r²SCAN+rVV10 mostly binds too strongly, so the true rate is probably higher, and may lie outside the range. A reaction may come first.", "150 °C": {"r²SCAN+rVV10": 6, "range_over_the_functionals": [5, 7]}, "300 °C": {"r²SCAN+rVV10": 9, "range_over_the_functionals": [8, 9]}}, "in_r²SCAN+rVV10": {"geometry": {"about": "A bond here is a distance within 0.4 Å of the sum of two covalent radii, or 0.3 Å with H.", "binding": "No atom of it is within bonding distance of the surface. It donates 1 hydrogen bond and accepts 1 hydrogen bond.", "hydrogen_bonds_ang": [{"surface O–H···N": 1.89}, {"adsorbate N–H···O": 2.09}], "height_of_its_lowest_C_over_the_outermost_O_ang": 1.36, "largest_move_in_the_slab_but_for_H_ang": {"O": 0.42}, "shortest_distance_to_its_periodic_images_ang": 7.14}, "parts_of_the_energy_eV": {"straining_the_slab": 0.17, "straining_the_adsorbate": 0.02, "joining_the_two_in_those_shapes": -1.04}, "rVV10's_term_within_the_whole_eV": -0.29, "bader_charges_e": {"net_on_the_adsorbate's_atoms": 0.07, "at_its_closest_bonds_before_and_after": {"surface H (which had bonds to 1 O)": [0.62, 0.64], "adsorbate N (which had bonds to 1 C and 2 H)": [-1.15, -1.17], "adsorbate H (which had bonds to 1 N)": [0.39, 0.44], "surface O (which had bonds to 1 H and 1 Si)": [-1.46, -1.46]}}, "dipole_of_the_free_adsorbate_debye": 1.7, "shift_of_the_vacuum_level_on_adsorption_eV": -0.4, "other_relaxed_structures": [{"binding": "No atom of it is within bonding distance of the surface. It accepts 1 hydrogen bond.", "energy_from_the_same_zero_eV": -0.82}, {"binding": "No atom of it is within bonding distance of the surface. It donates 1 hydrogen bond.", "energy_from_the_same_zero_eV": -0.81}], "structure": {"about": "In Å, from the slab's nearest atom, with z along the outward normal.", "cell_ang": [[12.857, 0.0, 0.0], [-2.052, 12.692, 0.0], [0.0, 0.0, 29.0]], "adsorbate": ["N -0.69 -1.28 1.20", "C -2.06 -1.43 1.45", "C -2.76 -0.43 2.14", "C -4.14 -0.51 2.28", "C -4.85 -1.59 1.75", "C -4.15 -2.59 1.08", "C -2.77 -2.52 0.94", "H -0.24 -2.10 0.81", "H -0.17 -0.88 1.97", "H -2.22 0.43 2.53", "H -4.67 0.27 2.81", "H -5.92 -1.64 1.85", "H -4.67 -3.44 0.68", "H -2.23 -3.30 0.42"], "nearest_atoms_of_the_slab": ["H 0.00 0.00 0.00", "O 0.86 -3.05 -0.70", "H -3.19 -0.03 -0.03", "H 1.79 -2.89 -0.46", "O -3.47 -4.17 -1.80", "O -5.07 -5.88 -0.45", "O 0.65 0.66 -0.31", "O -2.32 -1.79 -2.27", "Si -4.73 -5.17 -1.88", "Si -2.41 -3.34 -2.70", "O -3.05 0.42 -0.88", "O -0.95 -3.95 -2.42", "O -6.06 -4.32 -2.23", "H -4.72 -6.77 -0.30", "Si 0.61 -3.60 -2.21", "H -3.04 2.69 -0.40", "O -8.80 -2.75 -0.47", "Si -3.17 -0.41 -2.27", "O -7.16 -1.01 -1.77"]}}, "orbital_levels_from_the_vacuum_eV": {"about": "A thin slab's edges differ from a thick crystal's, and may be those of either face. An empty level within 1.2 eV of the vacuum is left out.", "r²SCAN+rVV10": {"clean_slab_over_the_whole_zone": {"highest_filled": -8.31, "lowest_empty": -1.59}, "free_adsorbate": {"highest_filled": -5.13}, "with_the_adsorbate_on_the_mesh": {"highest_filled": -5.77, "lowest_empty": -1.36, "shares_of_those_on_the_adsorbate": [0.93, 0.95]}}, "HSE06": {"clean_slab_over_the_whole_zone": {"highest_filled": -9.17, "lowest_empty": -1.4}, "free_adsorbate": {"highest_filled": -5.62}, "with_the_adsorbate_on_the_mesh": {"highest_filled": -6.23, "shares_of_those_on_the_adsorbate": [0.93]}}}, "runs_below": "They are those on the slab with its adsorbate, and any that ran out of memory. The references' had like inputs, and are left out with their warnings. The first steps were stopped after six on purpose, which the DFT code can call a failure.", "run_times": ["relaxations with a learned potential, and not DFT (126 atoms): 38 s on one shared H100.", "search for poses with the learned potential PET-MAD-S 1.6.0 and D3 (126 atoms): 1,764 s on 16 vCPUs (AMD EPYC).", "r²SCAN+rVV10 first steps from several poses in the DFT code, 3 runs (126 atoms): 152 to 261 s each on 8 vCPUs (AMD EPYC).", "r²SCAN+rVV10 relaxation, 4 runs (126 atoms): 146 to 221 s each on 8 vCPUs (AMD EPYC).", "r²SCAN+rVV10 single point, 3 runs (126 atoms): 150 to 220 s each on 8 vCPUs (AMD EPYC).", "rev-vdW-DF2 and RPBE single points (126 atoms): 34 s on 8 vCPUs (AMD EPYC).", "HSE06 single point (126 atoms): 24 s on one H200.", "ωB97M-V single point (126 atoms): 24 s on one H200."]}